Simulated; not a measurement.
{"formula": "AcAu3Sc4O12", "space_group": "Im-3", "property": "Bader charges", "method": {"name": "r²SCAN, with Bader's analysis of the density", "program": "our DFT code", "known_error": "In our tests on over 100 crystals, our DFT code's and VASP's mean charges of an element differed by 0.01 e in the median, and by about 0.3 e at most, in perchlorates, where our DFT code's match a calculation with all the electrons."}, "notes": ["A Bader charge is not an oxidation state: in a salt it's usually smaller, and in an alloy it also counts how the atoms share the space.", "Our own script averages the atoms' charges, and gives any maximum of the density on a bond between two like atoms of a non-metal or metalloid to those atoms.", "The values leave out spin–orbit coupling.", "The remaining notes are on the crystal's structure and ground state.", "In our tests on compounds of Rh, Ir, Pd, Pt or Au with oxygen or a halogen, the gap in r²SCAN was typically 30 to 50% narrower than HSE06's, which may itself be too wide."], "structure": {"cell": {"a": 7.885}, "sites": [["Au", "6b", 0, 0.5, 0.5], ["Sc", "8c", 0.25, 0.25, 0.25], ["Ac", "2a", 0, 0, 0], ["O", "24g", 0, 0.1668, 0.3042]], "relaxed_in": "r²SCAN", "starting_structure": "a calculated one from the Alexandria database"}, "values": {"mean_charges_e": {"Au": 1.17, "Sc": 2.12, "Ac": 2.26, "O": -1.19}, "mean_basin_volumes_Å3": {"Au": 16.4, "Sc": 8.3, "Ac": 18.9, "O": 12.0}}, "ground_state": {"method": "r²SCAN", "program": "our DFT code", "energy_above_hull_meV_per_atom": 0, "magnetic_order": "none"}, "run_times": {"this_property": ["Our DFT code, r²SCAN single point with Bader charges (20 atoms, 6×6×6 k-mesh): 51 s on 4 vCPUs (Intel Xeon)."]}}